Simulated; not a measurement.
{"formula": "CsCaVS4", "space_group": "P2_1/m", "property": "orbital make-up of the electronic states", "method": {"name": "r²SCAN+rVV10, with Löwdin's projections of the states", "program": "our DFT code", "known_error": "In our tests on 61 crystals, our DFT code and VASP agreed within 0.05 eV on a centre and 1 point on a share nine times in ten, but another choice of orbitals often changes a share by 10 to 60% of itself, and typically moves a centre by 0.1 eV, or by 0.3 for an early metal's d and 0.7 for a metal's p."}, "notes": ["Our DFT code projects the states on free atoms' orbitals, made orthogonal by Löwdin's method, and our own script averages over energy, so counts and shares are approximate.", "A shell's centre is the mean energy of the middle 80% of its filled states, over all its element's atoms, and its marks are the means around their 10% and 90% points. Its count includes its share of the bonds, so a formally empty shell has one too.", "Energies are from the valence-band top, and states are counted down to −17 eV. A shell may have gaps between its marks, so its centre is a mean and needn't be a level. Weight in a distant band can pull a mark far out, and the centre too.", "The shares of the highest filled and the lowest empty state are means over any states that are degenerate with them. Those within 0.3 eV can differ, since a flatter band nearby can outweigh that state.", "The rest of the states lies in shells that aren't named, such as most elements' outer s, or in no orbital, as between the atoms. Most metals' empty p shells aren't projected on, so their neighbours' counts and shares take in part of that weight.", "The empty d shell of Ca is projected on for the shares, and not for the counts.", "The empty d shell of Cs isn't projected on, so the other atoms' shares take in part of that weight.", "The d shell of Ca is wide enough to take in part of the neighbours' states, so its weight in the filled states can be too high.", "These states are calculated without spin–orbit coupling, which would split Cs 5p.", "The remaining notes are on the crystal's structure and ground state.", "The gap in r²SCAN+rVV10 is typically 20 to 30% too narrow, by our tests."], "structure": {"cell": {"a": 6.415, "b": 6.745, "c": 9.404, "beta": 109.28}, "sites": [["Cs", "2e", 0.2219, 0.25, 0.4329], ["Ca", "2e", 0.2744, 0.25, 0.9591], ["V", "2e", 0.7034, 0.25, 0.8297], ["S", "2e", 0.904, 0.25, 0.0595], ["S", "2e", 0.9018, 0.25, 0.686], ["S", "4f", 0.5139, 0.498, 0.2104]], "relaxed_in": "r²SCAN+rVV10", "starting_structure": "a calculated one from the Alexandria database"}, "values": {"filled_shells": {"Cs 5p": {"electrons_per_atom": 6.0, "centre_eV": -7.37, "lower_mark_eV": -7.5, "upper_mark_eV": -7.1}, "V 3d": {"electrons_per_atom": 3.7, "centre_eV": -2.33, "lower_mark_eV": null, "upper_mark_eV": -1.7}, "S 3p": {"electrons_per_atom": 4.8, "centre_eV": -1.8, "lower_mark_eV": -3.0, "upper_mark_eV": -0.5}}, "shares_within_0.3_eV_of_the_valence_band_top_percent": {"S 3p": 95, "Ca 3d": 3, "V 3d": 1, "the rest": 2}, "shares_within_0.3_eV_of_the_conduction_band_bottom_percent": {"V 3d": 70, "S 3p": 19, "Ca 3d": 3, "the rest": 7}, "shares_of_the_highest_filled_state_percent": {"S 3p": 97, "Ca 3d": 2, "the rest": 1}, "shares_of_the_lowest_empty_state_percent": {"V 3d": 74, "S 3p": 16, "Ca 3d": 3, "the rest": 8}}, "ground_state": {"method": "r²SCAN+rVV10", "program": "our DFT code", "energy_above_hull_meV_per_atom": 0, "magnetic_order": "none"}, "notes_on_the_results": {"notes": ["Part of V 3d lies far down, among the s bands, which pull its lower mark down to −5.5 eV, so that isn't given as a value.", "The highest energy at which Cs 5p holds most of the states is −7.21 eV, and the next band begins 3.70 eV above that."]}, "run_times": {"this_property": ["Our DFT code, r²SCAN+rVV10 single point with density of states, 2 runs (14 atoms, 48 k-points, 567-point k-mesh for the density of states): 24 to 25 s each on 16 vCPUs (AMD EPYC).", "Of these, the runs added for the analysis of the shells (methods run: r²SCAN+rVV10) used 6.4 vCPU-minutes.", "Of these, the runs added for the analysis of the band edges (methods run: r²SCAN+rVV10) used 6.7 vCPU-minutes.", "A calculation may also rest on runs that weren't added for it."]}}